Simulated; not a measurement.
{"formula": "Ca4PdN2", "space_group": "Cmcm", "property": "refractive index and optical absorption", "method": {"name": "r²SCAN by independent particles, moved to HSE06's gap, without excitons, local fields, phonons or spin–orbit coupling", "program": "dft", "known_error": "In our tests on 54 crystals with direct gaps over 1.2 eV, it missed the refractive index measured below the gap by 3% on average, while Abbe numbers were about a quarter too high, and absorption near the edge was often only half the measured."}, "notes": ["The onsets share the error of HSE06's gap. In our tests on nine compounds of Pd, Pt or Ir without moments, none an oxide, fluoride or chloride, HSE06 missed the measured gap by 0.3 eV on average, either way.", "Coordinates of k are in the reciprocal axes of the conventional cell."], "values": {"refractive_index_at_long_wavelengths": 3.6, "electronic_permittivity": 12.9, "refractive_index_at_589_nm": 3.21, "refractive_index_at_589_nm_by_polarisation": {"along a": 1.99, "along b": 3.32, "along c": 4.08}, "birefringence_at_long_wavelengths": 0.952, "birefringence_at_589_nm": 2.086, "abbe_number": null, "onset_of_direct_absorption_at_1_per_μm_eV": 0.94, "onset_above_band_gap_eV": 0.17, "onset_of_direct_absorption_at_10_per_μm_eV": 1.04, "direct_absorption_at_589_nm_per_μm": 32, "efficiency_of_an_ideal_solar_cell_0.5_μm_thick_by_direct_absorption_percent": 22.8}, "structure": {"cell": {"a": 3.675, "b": 12.082, "c": 12.311}, "sites": [["Ca", "4a", 0, 0, 0], ["Ca", "4c", 0, 0.4398, 0.25], ["Ca", "8f", 0, 0.2617, 0.5999], ["Pd", "4c", 0, 0.1223, 0.25], ["N", "8f", 0, 0.3637, 0.0697]], "relaxed_in": "r²SCAN", "starting_structure": "a calculated one from the Alexandria database"}, "ground_state": {"method": "r²SCAN", "program": "dft", "energy_above_hull_meV_per_atom": 66, "magnetic_order": "none"}, "notes_on_the_results": {"notes": ["Every transition is moved up by 0.02 eV, which makes the least direct gap 0.88 eV, as in HSE06. The band gap in HSE06 is 0.76 eV, and without phonons nothing is absorbed between the two.", "The transition across r²SCAN's least direct gap, at a point near k = (0.49, 0, 0.01), is weak: its Kane energy 2|p|²/m is 0.06 eV, as a mean over polarisations (0.00 along a, 0.19 along b and 0.00 along c). The first transition at that point whose mean Kane energy is 1 eV or more lies 0.07 eV higher.", "Some polarisation reaches 1 per μm at 0.92 eV, and at 1.29 eV all of them do, a spread of 0.36 eV. By axis, it is first reached at 0.92 eV along a, 1.23 eV along b and 1.29 eV along c.", "Up to 8 eV, the mean ε₂, smoothed, has peaks of 15 at 1.2 eV and 13 at 2.4 eV.", "Light of 589 nm lies above the direct gap, so the index there is the real part of a complex one, which we haven't tested and which can change fast with the wavelength. The mean index doesn't rise from 656 nm to 486, where it is 3.16 and 2.70, so it has no Abbe number.", "Sunlight (AM1.5G) offers 56.8 mA/cm² above the band gap of 0.76 eV, of which a film 500 nm thick on a mirror, with no reflection at its front, absorbs 51.6 by direct transitions. With only the radiative loss of a perfect absorber with that gap, a film's efficiency would be 22.8%.", "The remaining notes are on the crystal's structure and ground state.", "At its size, the gap in r²SCAN is typically 20 to 40% too narrow, by our tests, and can be under half the real one."]}, "run_times": {"this_property": ["HSE06 single point with band energies (14 atoms, 96 k-points, bands at 3 k-points): 90 s on 16 vCPUs (AMD EPYC).", "HSE06 single point (14 atoms, 96 k-points): 4.2 min on 16 vCPUs (AMD EPYC).", "r²SCAN single point with independent-particle optics, 2 runs (14 atoms, 180 k-points): 40 s (1 k-point for the optics, 70 empty bands) and 26 min (104 empty bands) on 4 vCPUs (AMD EPYC).", "Together these used 3.3 vCPU-hours."]}}